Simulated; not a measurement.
{"formula": "MnBr2", "space_group": "P-3m1", "property": "electric field gradients and quadrupole couplings", "method": {"name": "r²SCAN+U+rVV10 (U = 1.7 eV on Mn)", "program": "dft", "known_error": "In our tests on 74 crystals, none a known magnet or with a U, 83 quadrupole couplings lay typically 10% from the measured ones, but small ones can be far off, and in four salts with nearly degenerate d orbitals Fe's Mössbauer splittings were mostly 1.6 to 3 times too large."}, "notes": ["The gradients are for atoms at rest. Vzz is the tensor's principal value of largest size. A coupling is the size of eQVzz/h, for the isotope's tabulated quadrupole moment Q (Stone, IAEA, INDC(NDS)-0833, 2021).", "The gradients are those of the magnetic state, whose order, uneven filling of the orbitals or slight distortion can give a site a gradient or an asymmetry that the structure's symmetry forbids. Where it makes a site's atoms differ, the largest is given. An NQR line leaves out the hyperfine field of that order, which would split it.", "The remaining notes are on the crystal's structure and ground state.", "In our tests on five chlorides and bromides, the gap in r²SCAN with a U was up to 1.5 eV too narrow.", "r²SCAN+U+rVV10 can choose the wrong magnetic order, or give one to a crystal that really has none."], "values": {"sites": {"Mn": {"Vzz_1e21_V_per_m2": 0.31, "asymmetry": 0.0, "isotope": "55Mn", "quadrupole_coupling_size_MHz": 2.49, "highest_NQR_line_MHz": 0.746}, "Br": {"Vzz_1e21_V_per_m2": -3.24, "asymmetry": 0.0, "Vzz_axis": "along c", "isotope": "79Br", "quadrupole_coupling_size_MHz": 24.2, "highest_NQR_line_MHz": 12.1}}}, "structure": {"cell": {"a": 3.861, "c": 6.243}, "sites": [["Mn", "1a", 0, 0, 0], ["Br", "2d", "1/3", "2/3", 0.243]], "relaxed_in": "r²SCAN+U+rVV10 (U = 1.7 eV on Mn)", "starting_structure": "a calculated one from the Materials Project"}, "ground_state": {"method": "r²SCAN+U+rVV10", "program": "dft", "energy_above_hull_meV_per_atom": 0, "magnetic_order": "antiferromagnetic"}, "notes_on_the_results": {"notes": ["By Löwdin's projections, Br's p orbital along the axis of Vzz holds 1.88 electrons, and the two across it 1.85 each on average. These counts move charge from anions to cations, so they compare only between sites with like neighbours, and to about 0.03 electron. In our tests an imbalance of under 0.2 electron followed the gradient poorly."]}, "run_times": {"this_property": ["r²SCAN+U+rVV10 single point with electric field gradients (6 atoms, 288 k-points, spin-polarised): 13 s on 4 vCPUs (AMD EPYC).", "r²SCAN+U+rVV10 single point (6 atoms, 288 k-points, spin-polarised): 17 s on 4 vCPUs (AMD EPYC).", "Together these used 2.0 vCPU-minutes."]}}